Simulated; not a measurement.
{"formula": "YPd7Au4", "space_group": "P-1", "property": "orbital make-up of the electronic states", "method": {"name": "r²SCAN, with Löwdin's projections of the states", "program": "our DFT code", "known_error": "In our tests on 61 crystals, our DFT code and VASP agreed within 0.05 eV on a centre and 1 point on a share nine times in ten, but another choice of orbitals often changes a share by 10 to 60% of itself, and typically moves a centre by 0.1 eV, or by 0.3 for an early metal's d and 0.7 for a metal's p."}, "notes": ["Our DFT code projects the states on free atoms' orbitals, made orthogonal by Löwdin's method, and our own script averages over energy, so counts and shares are approximate.", "A shell's centre is the mean energy of the middle 80% of its filled states, over all its element's atoms, and its marks are the means around their 10% and 90% points. Its count includes its share of the bonds, so a formally empty shell has one too.", "Energies are from the Fermi level, and states are counted down to −12 eV, or −17 for Y 4d. A shell may have gaps between its marks, so its centre is a mean and needn't be a level. Weight in a distant band can pull a mark far out, and the centre too.", "Densities of states are of both spins, and are converged to about 5%, except beside narrow peaks and in dips. Those at the Fermi level are averaged over about 0.1 eV, so beside a steep edge they take in its tail.", "The rest of the states lies in shells that aren't named, such as most elements' outer s, or in no orbital, as between the atoms. Most metals' empty p shells aren't projected on, so their neighbours' counts and shares take in part of that weight.", "The d shell of Y is wide enough to take in part of the neighbours' states, so its weight in the filled states and at the Fermi level can be too high.", "These states are calculated without spin–orbit coupling, which would split Au 5d."], "values": {"filled_shells": {"Y 4d": {"electrons_per_atom": 1.9, "centre_eV": -3.23, "lower_mark_eV": -5.3, "upper_mark_eV": -1.2}, "Pd 4d": {"electrons_per_atom": 9.4, "centre_eV": -2.34, "lower_mark_eV": -4.6, "upper_mark_eV": -0.7}, "Au 5d": {"electrons_per_atom": 9.7, "centre_eV": -4.21, "lower_mark_eV": -5.7, "upper_mark_eV": -1.7}}, "states_at_the_fermi_level_per_eV_per_atom": 0.3, "mean_states_per_eV_per_atom_in_ranges_from_the_fermi_level": {"−1.5 to 0 eV": 1.33, "−0.3 to 0 eV": 0.34, "0 to 0.3 eV": 0.3, "0 to 1.5 eV": 0.32}, "shares_at_the_fermi_level_percent": {"Pd 4d": 51, "Au 5d": 9, "Y 4d": 4, "the rest": 36}, "states_at_the_fermi_level_per_eV_per_atom_of_its_element": {"Y 4d": 0.16, "Pd 4d": 0.26, "Au 5d": 0.077}}, "structure": {"cell": {"a": 4.952, "b": 5.708, "c": 7.612, "alpha": 101.85, "beta": 109.25, "gamma": 90.32}, "sites": [["Y", "1a", 0, 0, 0], ["Pd", "1c", 0, 0.5, 0], ["Pd", "2i", 0.0004, 0.669, 0.6685], ["Pd", "2i", 0.496, 0.9191, 0.6676], ["Pd", "2i", 0.4996, 0.7456, 0.9998], ["Au", "2i", 0.0036, 0.1727, 0.6638], ["Au", "2i", 0.4947, 0.5774, 0.3298]], "relaxed_in": "r²SCAN", "starting_structure": "a calculated one from the Alexandria database"}, "ground_state": {"method": "r²SCAN", "program": "our DFT code", "energy_above_hull_meV_per_atom": 13, "magnetic_order": "none"}, "notes_on_the_results": {"notes": ["Within 1.5 eV of the Fermi level the density of states, per eV and atom and averaged over about 0.1 eV, is highest (1.96) at −1.45 eV. Within 1.5 eV of the Fermi level it is lowest (0.29) at +1.30 eV."]}, "run_times": {"this_property": ["Our DFT code, r²SCAN single point with density of states (12 atoms, 280 k-points, 1,680-point k-mesh for the density of states): 99 s on 16 vCPUs (AMD EPYC)."]}}